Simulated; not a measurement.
{"formula": "K2PtBr6", "space_group": "Fm-3m", "property": "Seebeck coefficient against doping and temperature", "of": {"carriers": "electrons"}, "method": {"name": "Boltzmann equation at a constant relaxation time, on HSE06's bands with spin–orbit coupling, as our own script fitted them to its levels and r²SCAN's", "program": "The DFT code and BoltzTraP2 26.3.1", "known_error": "In our only tests with gaps over 1 eV in r²SCAN, on three oxides and TiCoSb, whose gaps reach 2.2 eV, it fell short of all 14 measured coefficients, typically by a third."}, "notes": ["BoltzTraP2 interpolated the bands from 61 k-points that symmetry leaves distinct, and misses further points near the edges by about 3 meV.", "Each mass is that of one parabolic band with as many electrons and the same conductivity or Seebeck coefficient.", "While one sign of carrier conducts, the coefficient depends on how the relaxation time changes with energy, and not on its length. The second set of values has scattering in proportion to the density of states, which in doped crystals missed measurements by more, nearly always falling short, and sometimes had the wrong sign.", "The highest power factor is sought among the dopings of 10¹⁷ to 10²¹ per cm³ that give the coefficient the carriers' own sign, and leave the Fermi level within 0.5 eV of the gap.", "Doping only moves the Fermi level in the static crystal's bands, which is crude at 10²¹ per cm³. Phonon drag and polarons are left out, and whether the crystal can be so doped or so heated isn't calculated.", "The remaining notes are on the crystal's structure and ground state.", "In our tests on compounds of Rh, Ir, Pd, Pt or Au with oxygen or a halogen, the gap in r²SCAN+rVV10 was typically 30 to 50% narrower than HSE06's, which may itself be too wide."], "caution": "Some of these results are doubtful; see the notes after them.", "structure": {"cell": {"a": 10.227}, "sites": [["K", "8c", 0.25, 0.25, 0.25], ["Pt", "4a", 0, 0, 0], ["Br", "24e", 0.2422, 0, 0]], "relaxed_in": "r²SCAN+rVV10", "starting_structure": "a measured one from the Crystallography Open Database"}, "values": {"net_doping_per_cm3": [1e+18, 1e+19, 1e+20, 1e+21], "seebeck_coefficient_microvolt_per_K": {"300 K": [-482, -287, -116, -29], "600 K": [-574, -376, -189, -56], "900 K": [-627, -430, -237, -78]}, "seebeck_coefficient_with_scattering_by_density_of_states_microvolt_per_K": {"300 K": [-430, -237, -78, -2], "600 K": [-519, -322, -138, -14], "900 K": [-569, -372, -181, -32]}, "conductivity_over_relaxation_time_1e18_per_ohm_m_s": {"300 K": [0.061, 0.61, 5.9, 44], "600 K": [0.057, 0.57, 5.5, 42], "900 K": [0.052, 0.52, 5.1, 39]}, "fermi_level_above_the_conduction_band_bottom_eV": {"300 K": [-0.08, -0.02, 0.07, 0.33], "600 K": [-0.22, -0.1, 0.04, 0.32], "900 K": [-0.38, -0.2, 0.0, 0.3]}, "conductivity_mass_in_electron_masses": {"300 K": [0.46, 0.46, 0.48, 0.65], "600 K": [0.49, 0.49, 0.51, 0.68], "900 K": [0.54, 0.54, 0.56, 0.72]}, "seebeck_mass_in_electron_masses": {"300 K": [0.91, 0.92, 0.93, 0.97], "600 K": [0.93, 0.93, 0.94, 0.94], "900 K": [0.94, 0.94, 0.94, 0.9]}, "highest_power_factor_over_relaxation_time_1e10_W_per_m_K2_s": {"300 K": 8.0, "600 K": 21, "900 K": 34}, "doping_at_that_power_factor_per_cm3": {"300 K": 7e+19, "600 K": 2e+20, "900 K": 3e+20}, "seebeck_coefficient_at_that_power_factor_microvolt_per_K": {"300 K": -138, "600 K": -140, "900 K": -156}, "gap_of_these_bands_eV": 1.94}, "ground_state": {"method": "r²SCAN+rVV10", "program": "dft", "energy_above_hull_meV_per_atom": 0, "magnetic_order": "none"}, "notes_on_the_results": {"notes": ["The bands are r²SCAN's, corrected by a fit to HSE06's own levels at 62 k-points. Near the edges the fit misses a point that is left out of it by about 20 meV, on average.", "The bands have a gap of 1.94 eV, against a gap of 1.20 eV in r²SCAN with spin–orbit coupling.", "Within 0.3 eV of their bottom, the conduction bands have minima at X (3 valleys). Near the valence band's top the fit misses one of HSE06's own levels by 75 meV. Valleys with a barrier of under 15 meV between them count as one."]}, "run_times": {"this_property": ["r²SCAN single point, 2 runs (9 atoms): 6 s (5×5×5 k-mesh) and 7 s (4×4×4 k-mesh) on 4 vCPUs (AMD EPYC).", "r²SCAN single point with band energies, 2 runs (9 atoms, 4×4×4 k-mesh): 8 s (bands at 21 k-points) and 8 s (bands at 5 k-points) on 4 vCPUs (AMD EPYC).", "r²SCAN+SOC single point with band energies, 3 runs (9 atoms, 4×4×4 k-mesh): from 10 s (bands at 10 k-points) to 18 s (bands at 57 k-points) on 16 vCPUs (Intel Xeon), summing to 44 s.", "r²SCAN+SOC single point with band energies (9 atoms, 4×4×4 k-mesh, bands at 3 k-points): 14 s on 4 vCPUs (Intel Xeon).", "Gaussian-process model of a hybrid's correction to the bands, 4 runs: 1 to 2 s each on 4 vCPUs (AMD EPYC), summing to 6 s.", "HSE06+SOC single point with band energies, 3 runs (9 atoms, 16 k-points, light settings): from 86 s (bands at 11 k-points) to 2.3 min (bands at 28 k-points) on 16 vCPUs (Intel Xeon), summing to 5.3 min.", "BoltzTraP2, band interpolation and Boltzmann transport (9 atoms, 11 bands, 61 irreducible k-points): 5 s on 4 vCPUs (AMD EPYC).", "BoltzTraP2, band interpolation and search for valleys (9 atoms, 11 bands, 61 irreducible k-points): 3 s on 4 vCPUs (AMD EPYC).", "Together these used 1.7 vCPU-hours."]}}